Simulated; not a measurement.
{"material": "amorphous Hf₂Si₂O₅N₂", "defect": "O in place of N", "method": "These results are calculated by density functional theory, in the hybrid HSE06 unless a key names another functional. The film is modelled by 6 periodic cells, with no surface, which were chosen from 12 for a low energy, a wide gap and few dangling bonds. First the learned potential PET-MAD-S 1.6 quenched them from the melt at about 70 K/ps, with springs to keep hot anions from pairing. r²SCAN then aged each by keeping whichever of over 100 local disturbances lowered it, and r²SCAN+rVV10 relaxed it to zero stress. Plain r²SCAN then relaxed its atoms once more. Each site is a random N atom of a cell. The film only relaxes about the defect, and isn't melted or annealed with it, so an impurity that was there during growth may be bonded otherwise. Our plane-wave PAW DFT code relaxed each charge at fixed volume and spin, first in r²SCAN (500 eV) from distorted starts and from the neighbouring charges' structures, and then in HSE06 (450 eV) from the best of those, at Γ. Spin–orbit coupling and zero-point motion are left out. Charged cells have Kumagai and Oba's correction, and vertical levels that of Gake et al., both in our own code, with the film's dielectric constants from perturbation theory in r²SCAN, at Γ in one to three of its cells.", "known_error": "In our tests, mostly on vacancies, H and main-group guests in oxides and nitrides, a site's thermodynamic level in HSE06 moved by 0.05 eV in VASP at the same structures (root mean square), by 0.2 in a cell four times as large, and by 0.2 with 60% more starts, which moved a mean of six sites by 0.1. Most hardly moved, and a few by 1 eV or more. Those starts moved HSE06's vertical levels by 0.4 eV, and formation energies in both HSE06 and r²SCAN by 0.2, apart from two sites in Si₃N₄. Where we compared them, HSE06's gaps of such cells lay from about 1.5 eV under measured ones (SiO₂ and AlN) to about 1 over (Nb₂O₅), so whether a level near an edge is in a real film's gap isn't settled.", "check_against_measurements": "We found no measured level of an identified defect in an amorphous nitride. In HSE06, eleven vertical levels in amorphous oxides were 0.9 eV from measured absorption, photoemission and detrapping energies (root mean square), which misses our bar of 0.6, though an absorption also has the attraction that these leave out. The error in a change was 1.2 eV, against 2.1 for predicting none. HSE06's thermodynamic levels in two silicate glasses failed against redox potentials in melts: under 80% of pairs were in order, and changes were worse than predicting none. A melt compensates each charge and these cells don't, and the errors follow the defect's charge, by about 1 eV for each unit.", "definitions": "A level is the Fermi level at which two relaxed charges are equal in energy, whatever barrier lies between them. A vertical level keeps the atoms of its first charge, and has no attraction between electron and hole. Each method's edges are its own highest filled and lowest empty levels of the same cell with nothing added. They can be tail states, and they and the film's own traps can lie on the miscoordinated atoms that a fast quench leaves. U is the level at which a charge gains an electron less that at which it loses one. It is given only at sites where every carrier is on or beside the defect, so its mean needn't be the difference of the mean levels. A carrier counts as spread if under about half of it lies in a sphere of 15 atoms' volume. So small a cell can't hold a shallow, hydrogen-like state. A state with no unpaired electron is spin-restricted. Each method has its own state of each charge, which is the lowest that it found, except that one with a spread carrier has to be 0.7 eV lower to count, and one with a carrier trapped elsewhere 0.5 eV. Charges that weren't tried can be lower, as the film itself can trap further carriers. A bond is any contact within 0.45 Å of the covalent radii's sum that no third atom bridges at over 80°. Formation energies have the Fermi level at the method's own valence edge, and exchange atoms with O₂ molecules and N₂ molecules. They leave out what the glass itself gained, where undoing the defect shows a gain. An atom's spin or share is that in its Voronoi cell.", "charges_tried": ["+1", "0", "−1"], "site": "3 of 6", "place_angstrom": [2.65, 0.86, 4.87], "bonds_of_the_N_that_was_there_in_r2scan": "Si at 1.67, Hf at 2.16, Hf at 2.25, Hf at 2.26 Å", "the_host_cells_atoms_by_number_of_bonds_in_r2scan": {"Hf": {"5": 3, "6": 10, "7": 6, "8": 1}, "N": {"3": 8, "4": 12}, "O": {"2": 19, "3": 29, "4": 2}, "Si": {"4": 20}}, "structure_before_relaxing_made_from_the_r2scan_host": {"lattice_angstrom": [[11.173, -0.176, -0.069], [-0.179, 10.905, -0.076], [-0.07, -0.076, 11.481]], "positions_angstrom": {"Hf1": [9.82, 8.28, 0.69], "Hf2": [6.39, 10.63, 3.7], "Hf3": [3.21, 0.43, 2.74], "Hf4": [1.34, 8.07, 3.59], "Hf5": [1.79, 8.19, 10.33], "Hf6": [5.56, 7.29, 6.98], "Hf7": [5.02, 3.92, 2.46], "Hf8": [0.6, 6.17, 7.95], "Hf9": [10.5, 5.46, 2.31], "Hf10": [8.42, 5.91, 7.16], "Hf11": [3.77, 10.14, 5.66], "Hf12": [1.84, 3.45, 2.27], "Hf13": [9.34, 8.34, 8.86], "Hf14": [0.58, 10.73, 4.97], "Hf15": [7.4, 6.37, 3.82], "Hf16": [4.96, 10.08, 8.61], "Hf17": [9.96, 3.58, 8.81], "Hf18": [3.8, 6.68, 1.12], "Hf19": [6.39, 7.44, 10.22], "Hf20": [0.14, 4.32, 5.33], "N21": [3.0, 10.17, 9.88], "N22": [1.26, 10.11, 2.89], "N23": [10.41, 0.23, 6.31], "N24": [4.33, 10.01, 3.67], "N25": [6.77, 5.69, 5.77], "N26": [5.77, 7.52, 0.62], "N27": [3.21, 7.57, 2.92], "N28": [-0.15, 3.75, 3.24], "N29": [8.05, 8.77, 10.76], "N30": [10.16, 4.67, 6.95], "N31": [0.41, 4.94, 9.56], "N32": [5.6, 9.84, 10.6], "N33": [5.9, 3.23, 7.0], "N34": [0.13, 6.4, 4.53], "N35": [6.21, 8.26, 3.45], "N36": [6.58, 3.26, 1.05], "N37": [10.32, 7.41, 7.2], "N38": [2.17, 6.42, 11.23], "N39": [5.38, 3.5, 9.83], "O40": [4.33, 7.89, 5.35], "O41": [5.39, 3.59, 4.41], "O42": [4.85, 5.0, 0.46], "O43": [5.8, 5.7, 2.91], "O44": [6.05, 0.85, 8.27], "O45": [3.55, 0.02, 7.58], "O46": [10.53, 1.79, 8.65], "O47": [4.35, 5.33, 6.32], "O48": [3.27, 4.53, 8.61], "O49": [7.12, 5.39, 10.91], "O50": [9.33, 2.32, 4.76], "O51": [8.28, 7.71, 2.04], "O52": [7.72, 0.86, 0.13], "O53": [3.26, 2.95, 6.56], "O54": [5.73, 0.74, 5.55], "O55": [3.17, 4.92, 2.18], "O56": [9.19, 3.77, 10.67], "O57": [1.89, 7.54, 8.53], "O58": [3.61, 2.39, 2.49], "O59": [2.57, 3.73, 10.94], "O60": [8.31, -0.14, 4.65], "O61": [9.6, 10.22, 8.66], "O62": [3.36, 8.66, 0.29], "O63": [2.17, 3.65, 4.31], "O64": [8.97, 2.17, 2.0], "O65": [6.62, 1.28, 2.65], "O66": [8.96, 6.23, 9.4], "O67": [0.69, 4.64, 0.92], "O68": [8.75, 5.17, 3.04], "O69": [10.76, 0.79, 3.36], "O70": [9.62, 6.13, 0.47], "O71": [10.89, 8.16, 10.39], "O72": [1.35, 1.44, 1.63], "O73": [0.79, 2.49, 5.97], "O74": [1.96, 9.22, 5.37], "O75": [1.73, 5.15, 6.59], "O76": [4.94, 7.91, 8.85], "O77": [6.12, 5.7, 8.39], "O78": [7.99, 1.48, 6.75], "O79": [5.44, 9.36, 6.83], "O80": [8.77, 7.02, 5.28], "O81": [7.54, 7.78, 7.85], "O82": [10.33, 10.18, 1.06], "O83": [6.92, 9.84, 1.54], "O84": [10.72, 8.76, 4.64], "O85": [3.07, 1.92, 9.27], "O86": [7.95, 4.03, 8.35], "O87": [1.12, 0.15, 8.35], "O88": [0.06, 7.61, 2.02], "O89": [4.17, 0.23, 1.01], "Si90": [2.61, 0.43, 8.86], "Si91": [5.66, 4.38, 5.75], "Si92": [6.31, 4.06, 8.46], "Si93": [2.3, 2.42, 5.38], "Si94": [6.02, 4.16, 11.29], "Si95": [10.72, 0.36, 7.96], "Si96": [0.38, 0.22, 2.14], "Si97": [9.03, 0.92, 5.64], "Si98": [1.39, 4.95, 10.96], "Si99": [10.34, 7.39, 5.42], "Si100": [8.78, 5.3, 10.76], "Si101": [3.14, 4.48, 7.02], "Si102": [9.96, 2.28, 3.25], "Si103": [7.15, 10.2, -0.09], "Si104": [4.07, 10.05, -0.21], "Si105": [6.72, 8.21, 1.81], "Si106": [4.5, 8.25, 3.76], "Si107": [7.47, 1.9, 1.4], "Si108": [3.61, 3.38, 9.73], "Si109": [6.37, 1.56, 6.84], "O110": [2.65, 0.86, 4.87]}}, "gap_in_hse06_ev": 4.3, "gap_in_r2scan_ev": 3.34, "levels": [{"charges": "+1/0", "above_valence_edge_in_hse06_ev": 4.03, "below_conduction_edge_in_hse06_ev": 0.28, "above_valence_edge_in_r2scan_ev": 3.36, "notes_on_hse06": ["Here the spin changes on the atoms beside the O, and hardly on the O itself."]}, {"charges": "0/−1", "above_valence_edge_in_hse06_ev": 3.39, "below_conduction_edge_in_hse06_ev": 0.91, "above_valence_edge_in_r2scan_ev": 2.83, "notes_on_hse06": ["Here the spin changes on the atoms beside the O, and hardly on the O itself."]}, {"charges": "+1/−1", "above_valence_edge_in_hse06_ev": 3.71, "below_conduction_edge_in_hse06_ev": 0.59, "above_valence_edge_in_r2scan_ev": 3.09}], "vertical_levels": [{"from_charge": "0", "to_charge": "+1", "above_valence_edge_in_hse06_ev": 2.73, "below_conduction_edge_in_hse06_ev": 1.57}, {"from_charge": "−1", "to_charge": "0", "above_valence_edge_in_hse06_ev": 1.63, "below_conduction_edge_in_hse06_ev": 2.67}], "u_by_charge_in_hse06_ev": {"0": -0.63}, "states_in_hse06": [{"charge": "+1", "unpaired_electrons": 0, "lowest_of_the_charges_tried_at_fermi_levels": "below 3.71 eV", "formation_energy_in_hse06_ev": -4.92, "formation_energy_in_r2scan_ev": -4.31, "correction_included_in_hse06_ev": 0.13, "bonds_of_the_added_O": "Si at 1.63, Hf at 2.26, Hf at 2.29, Hf at 2.42 Å", "unpaired_electrons_tried_in_either_method": [0], "starts": {"HSE06": 1, "r²SCAN": 7}, "largest_force_ev_per_angstrom": 0.022, "relaxed_positions_of_atoms_that_moved_over_0.15_angstrom": {"O73": [0.81, 2.34, 5.82]}}, {"charge": "0", "unpaired_electrons": 1, "carriers": "on or beside the defect", "formation_energy_in_hse06_ev": -0.9, "formation_energy_in_r2scan_ev": -0.95, "bonds_of_the_added_O": "Si at 1.64, Hf at 2.23, Hf at 2.29, Hf at 2.31 Å", "atoms_with_most_spin": [{"atom": "Hf3", "spin": 0.17, "from_the_added_atom_angstrom": 2.3, "bonds": "O at 1.97, O at 2.00, N at 2.14, N at 2.15, O at 2.29, O at 2.47 Å"}, {"atom": "Hf12", "spin": 0.16, "from_the_added_atom_angstrom": 3.8, "bonds": "O at 2.03, O at 2.08, O at 2.14, O at 2.15, O at 2.17, N at 2.22 Å"}, {"atom": "Hf14", "spin": 0.13, "from_the_added_atom_angstrom": 2.3, "bonds": "O at 2.09, N at 2.12, O at 2.16, N at 2.25, O at 2.31, O at 2.33, O at 2.36 Å"}], "other_minima": [{"uncorrected_energy_over_this_in_hse06_ev": -0.39, "unpaired_electrons": 1, "carriers": "some trapped elsewhere in the film"}], "unpaired_electrons_tried_in_either_method": [1], "starts": {"HSE06": 2, "r²SCAN": 13}, "largest_force_ev_per_angstrom": 0.039, "relaxed_positions_of_atoms_that_moved_over_0.15_angstrom": {"Hf14": [0.61, 10.91, 4.94], "O63": [2.25, 3.79, 4.35], "O72": [1.3, 1.44, 1.46], "O73": [0.85, 2.26, 5.69], "O74": [2.0, 9.41, 5.35], "Si93": [2.39, 2.45, 5.25], "O110": [2.9, 0.92, 4.95]}}, {"charge": "−1", "unpaired_electrons": 0, "carriers": "on or beside the defect", "lowest_of_the_charges_tried_at_fermi_levels": "above 3.71 eV", "formation_energy_in_hse06_ev": 2.5, "formation_energy_in_r2scan_ev": 1.88, "correction_included_in_hse06_ev": 0.15, "bonds_of_the_added_O": "Si at 1.78, Hf at 2.11, Hf at 2.12, Hf at 2.34 Å", "other_minima": [{"uncorrected_energy_over_this_in_hse06_ev": -0.01, "unpaired_electrons": 2, "carriers": "some trapped elsewhere in the film"}], "unpaired_electrons_tried_in_either_method": [0, 2], "starts": {"HSE06": 2, "r²SCAN": 17}, "largest_force_ev_per_angstrom": 0.025, "relaxed_positions_of_atoms_that_moved_over_0.15_angstrom": {"Hf3": [3.16, 0.6, 2.87], "N22": [1.26, 10.23, 2.99], "N32": [5.52, 9.96, 10.68], "O48": [3.32, 4.35, 8.43], "O53": [3.23, 2.89, 6.22], "O58": [3.76, 2.46, 2.25], "O63": [2.12, 4.08, 4.36], "O73": [0.8, 2.3, 5.54], "O89": [3.99, 0.18, 1.12], "Si93": [2.32, 2.42, 4.9], "Si101": [3.16, 4.36, 6.83], "O110": [2.72, 0.7, 5.17]}}]}